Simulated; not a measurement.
{"formula": "Fe3CoAs8", "space_group": "P2/m", "property": "plasma frequency and Fermi velocity", "method": {"name": "r²SCAN", "program": "The DFT code and BoltzTraP2 26.3.1", "known_error": "In our tests on 28 metals, its plasma frequencies missed the measured ones by 13% in the median and were mostly too high, most of all in the magnets Fe and FeSn, at 1.7 and 2.6 times the measured."}, "notes": ["BoltzTraP2 interpolated the bands from 782 irreducible k-points. The sums over the Fermi surface are at 300 K, without spin–orbit coupling, averaged over magnetic domains. The plasma frequency is Drude's, unscreened. All electrons are taken to have one mean free path λ, which isn't calculated. Correlations that make electrons heavier are left out.", "These are the figures of the magnetic order that is given, and can change much with that order.", "The remaining notes are on the crystal's structure and ground state.", "r²SCAN puts the magnetic metals Cr, Fe and Co too low in energy beside many of their compounds, so one that has been made can seem unstable, most of all where that element is among its competing phases.", "r²SCAN can give a metal moments that are too large, or that the real one lacks, and can choose the wrong order."], "caution": "The crystal's structure or ground state is in some doubt; see the notes after the results.", "values": {"plasma_frequency_eV": 1.97, "rms_fermi_velocity_1e5_m_per_s": 4.41, "resistivity_times_mean_free_path_1e-16_ohm_m2": 61.7, "lowest_plasma_frequency_eV": 0.78, "highest_plasma_frequency_eV": 2.96, "resistivity_times_mean_free_path_along_best_axis_1e-16_ohm_m2": 30.3, "resistivity_times_mean_free_path_along_worst_axis_1e-16_ohm_m2": 307, "spin_polarisation_of_current_percent": 20}, "structure": {"cell": {"a": 5.225, "b": 2.943, "c": 11.924, "beta": 90.1}, "sites": [["Fe", "1a", 0, 0, 0], ["Fe", "2n", 0.4988, 0.5, 0.749], ["Co", "1c", 0, 0, 0.5], ["As", "2m", 0.1788, 0, 0.3169], ["As", "2m", 0.1797, 0, 0.819], ["As", "2n", 0.3212, 0.5, 0.0684], ["As", "2n", 0.3211, 0.5, 0.5684]], "relaxed_in": "r²SCAN", "starting_structure": "a guess, made by putting other elements into another crystal's structure, and relaxing or resizing it with learned potentials"}, "ground_state": {"method": "r²SCAN", "program": "dft", "energy_above_hull_meV_per_atom": 6, "magnetic_order": "ferrimagnetic"}, "notes_on_the_results": {"notes": ["The plasma frequency is 2.96 eV along b, 1.50 along a and 0.78 along c, with a root mean square of 1.97.", "The resistivity times λ is 30.3 × 10⁻¹⁶ Ω m² along b, 81.5 along a and 307 along c, with a harmonic mean of 61.7.", "The mean plasma frequency is 1.53 eV for the majority spin and 1.24 eV for the minority spin, which add in squares. In these sums the two spins have 0.06 and 0.05 states per eV and atom, with root-mean-square velocities of 4.66 and 4.11 × 10⁵ m/s. With one relaxation time, the current's spin polarisation is 20%, in favour of the majority spin.", "The remaining notes are on the crystal's structure and ground state.", "In its magnetic order, a distortion shifts atoms by up to 0.01 Å, which is averaged out in the structure that is given."]}, "run_times": {"this_property": ["r²SCAN single point with band energies, 6 runs (24 atoms, 280 k-points, spin-polarised): from 2.6 min (bands at 106 k-points) to 4.8 min (bands at 391 k-points) on 16 vCPUs (AMD EPYC), summing to 25 min.", "BoltzTraP2, band interpolation and Boltzmann transport, 3 runs (24 atoms): from 4 s (10 bands, 106 irreducible k-points) to 5 s (11 bands, 782 irreducible k-points) on 4 vCPUs (AMD EPYC), summing to 14 s.", "Together these used 6.8 vCPU-hours."]}}